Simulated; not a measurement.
{"formula": "Ba4SiP4", "space_group": "P-43n", "property": "vacancy", "of": {"defect": "Si vacancy", "site": ["Si", "6c", 0.25, 0.5, 0], "charge": 0}, "method": {"name": "r²SCAN+rVV10 supercell, relaxed in a fixed cell", "program": "dft", "known_error": "In 25 pure metals the vacancy's energy was 0.3 eV from the measured one on average and up to 1.1 eV off, and five vacancies other than O's in compounds with a gap were 0.2 to 1.1 eV too low; no alloy or metallic compound was checked, and of magnetic compounds only two oxides, whose O vacancies were 0.3 and 0.9 eV too high."}, "notes": ["It is in a supercell of 72 atoms that repeats every 13.0 Å.", "In the compound the chemical potential of Si is at most its element's, and wherever it is lower, the vacancy costs less by as much.", "Only the neutral defect was calculated, though in a crystal with a gap a charged one may cost less.", "An element's sites are numbered in the order in which the structure lists them.", "The remaining notes are on the crystal's structure and ground state.", "The gap in r²SCAN+rVV10 is typically 20 to 30% too narrow, by our tests."], "caution": "Some of these results are doubtful; see the notes after them.", "values": {"formation_energy_with_its_atom_put_in_its_element_eV": 2.61, "element_as": "Si (space group Fd-3m)", "change_of_net_moment_muB": 0.0}, "structure": {"cell": {"a": 13.02}, "sites": [["Ba", "8e", 0.1462, 0.1462, 0.1462], ["Ba", "24i", 0.093, 0.3538, 0.8668], ["Si", "2a", 0, 0, 0], ["Si", "6c", 0.25, 0.5, 0], ["P", "8e", 0.3984, 0.3984, 0.3984], ["P", "24i", 0.101, 0.3462, 0.6086]], "relaxed_in": "r²SCAN+rVV10", "starting_structure": "a calculated one from the Materials Project"}, "ground_state": {"method": "r²SCAN+rVV10", "program": "dft", "energy_above_hull_meV_per_atom": 0, "magnetic_order": "none"}, "notes_on_the_results": {"notes": ["Of the sites that DFT relaxed, the cheapest is Si2. With no atom moved, it would take 5.25 eV in a run without spin, and perhaps far less with spin.", "Relaxing moves the nearest atoms: 4 P by between 1.19 Å inwards and 0.57 Å outwards. The distances that shorten by 0.4 Å or more, to under 3.6 Å, are 2 P–P from 3.71 to 2.25 Å. One further Ba atom moves by 0.6 Å.", "The crystal's gap in r²SCAN+rVV10 is 1.31 eV, and the vacancy leaves no level deep in it, and no free electrons or holes. Its filled levels lie up to about 0.3 eV above the valence band.", "A learned potential (PET-OMat) gave DFT its first guesses. It also pushed the atoms around this vacancy to look for other minima, and the lowest that it reached in that way led DFT to the form that counts. Such a search can miss a still lower one. Eight further starting structures for DFT had a new bond or two between the vacancy's anions, or one anion moved into the empty site. Those gave no clearly lower form. Also relaxed: Si2 from a starting structure with an anion in the empty site, 0.67 eV higher (its largest move is P's 2.55 Å, its shortest new contact is P–P at 2.23 Å and its highest filled level lies about 1.2 eV above the valence band); Si1 from a pushed guess, 0.79 eV higher (its largest move is P's 2.45 Å, its shortest new contact is P–P at 2.25 Å and its highest filled level lies about 1.3 eV above the valence band); Si1 from a starting structure with bonded anions, 1.29 eV higher (its largest move is P's 0.84 Å and its shortest new contact is P–P at 2.16 Å); Si2 from a starting structure with bonded anions, 1.43 eV higher; Si2 from its first guess, 1.61 eV higher; Si2 from a starting structure with bonded anions, 1.65 eV higher; Si1 from the undistorted crystal, 1.94 eV higher; Si1 from a starting structure with bonded anions, 2.40 eV higher; Si2 from a starting structure with bonded anions, 3.51 eV higher."]}, "run_times": {"this_property": ["The learned potential PET-OMat, relaxations of a supercell with a vacancy (71 atoms, 2 defect positions): 35 s on 16 vCPUs (AMD EPYC).", "r²SCAN+rVV10 relaxation in a fixed cell, 22 runs (4 k-points): from 19 s (71 atoms, 6 steps) to 2.5 min (71 atoms, 13 steps) on 16 vCPUs, summing to 23 min.", "r²SCAN+rVV10 single point, 41 runs: from 11 s (72 atoms, 4 k-points) to 4.7 min (71 atoms, 4 k-points, spin-polarised) on 16 vCPUs, summing to 44 min.", "Together these used 18 vCPU-hours.", "Its runs, timed or not, include those on the perfect crystal, but not any shared ones behind its element's energy."]}}